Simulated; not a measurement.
{"formula": "CaTiO3", "space_group": "Pnma", "property": "a calculation that gave no result", "of": {"calculation": "a search for hops in a learned potential", "settings": {"ion": "Ca", "by": "interstitial"}}, "method": {"name": "a search for hops in a learned potential, for the crystal as relaxed in r²SCAN", "program": "UPET 0.3.1, and the DFT code"}, "notes": ["The remaining notes are on the crystal's structure and ground state.", "The gap in r²SCAN is typically 20 to 30% too narrow, by our tests."], "structure": {"cell": {"a": 5.451, "b": 7.624, "c": 5.362}, "sites": [["Ca", "4c", 0.0419, 0.25, 0.4912], ["Ti", "4a", 0, 0, 0], ["O", "4c", 0.481, 0.25, 0.5768], ["O", "8d", 0.21, 0.5403, 0.7094]], "relaxed_in": "r²SCAN", "starting_structure": "a measured one from the Crystallography Open Database"}, "ground_state": {"method": "r²SCAN", "program": "dft", "energy_above_hull_meV_per_atom": 0, "magnetic_order": "none"}, "notes_on_the_results": {"notes": ["No barrier is given for interstitial Ca, since the search in the learned potential failed to reach the saddle of a hop that may decide the barrier, and a second search, in PET-OMat, gave no sound path either. So DFT had no sound path to calculate. The search ran in the learned potential PET-MAD, in a supercell of 80 atoms that repeats every 10.7 Å, with the crystal's lattice held. The interstitial and its saddles were then relaxed again in a cell of 320 atoms (15.3 Å), whose energies are given. The potential has no notion of charge. The interstitial can rest in several forms. Form A is at (0.17, 0.75, 0.37), with 6 O at 2.13 to 2.34 Å, 2 more O at 2.84 Å and 4 Ti at 2.87 to 2.97 Å. Form B, which is 0.79 eV higher, is a pair of Ca atoms 2.37 Å apart that share one Ca site. Energies are counted from the interstitial's lowest form. The interstitial's lowest hops are one from form A to form B, in which 2 atoms move together, by 1.65 and 1.20 Å, with its saddle at 1.19 eV; one from form B to form B, in which 3 atoms move together, by 1.46, 1.20 and 1.20 Å, at 1.61 eV; one from form A to form A, in which 2 atoms move together, by 3.70 and 1.39 Å, at 1.87 eV in the smaller cell; one from form A to form A, in which 2 atoms move together, by 2.55 and 1.39 Å, at 1.91 eV in the smaller cell. A saddle that is given only for the smaller cell couldn't be followed into the larger. Of 11 candidate hops, 7 were followed to a saddle, and 3 of those proved to be several hops in a row. As the potential relaxes them, without DFT, the hops that it followed to a saddle cross the crystal along b at 1.61 eV, which is at best an upper limit. That figure doesn't count as a value. Halfway along, and roughly relaxed by the potential in the smaller cell, one hop whose saddle wasn't reached lies at 0.61 eV (though its saddle is probably over 0.72). The search broke down there, so that is no result. Every barrier, place, length and energy here, but the perfect crystal's, comes from structures that the learned potential relaxed and DFT didn't. Fixed settings of the search for hops, unless a run says otherwise: BFGS relaxes the defect's forms to 0.015 eV/Å or for 150 steps, whichever comes first. A band starts with 5 to 9 images between its ends, and has springs of 1 eV/Å² and the improved tangent. FIRE moves it to 0.3 eV/Å or for 25 steps, and then, with its top image climbing and looser limits for the others, to 0.04 eV/Å or for 80 steps. A band that passes a resting place is split there. A top image that hasn't settled is then moved on its own, by BFGS. A hop is given up if its ends relax to other places, if over 0.12 eV/Å is left on its top image, or if an atom jumps over 2.2 Å between images. In a larger cell BFGS relaxes each form and saddle to 0.01 eV/Å or for 110 steps, with a saddle kept from moving along its band. Any band still running 120 minutes into the search is stopped, and so is any relaxation at 180 minutes. Within one search, any second potential only recalculates the energies, with no atom moved, and its figures aren't given here."]}, "run_times": {"this_calculation": ["The learned potential PET-MAD, relaxations and nudged elastic bands for an interstitial's hops (81 atoms, at least 7 paths, minima and saddles relaxed again with 321 atoms): 42 min on 16 vCPUs (AMD EPYC).", "The learned potential PET-OMat, relaxations and nudged elastic bands for an interstitial's hops (81 atoms, at least 7 paths, minima and saddles relaxed again with 321 atoms): 38 min on 16 vCPUs (AMD EPYC).", "Together these used 22 vCPU-hours."]}}